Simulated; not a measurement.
{"title": "Further dissociation, on bare Cu(111): first W(CO)₆ dissociates at its bond to CO; and in this step the fragment gives CO to the face", "sort": "further dissociation", "process": "Steps of this sort occur in chemical vapour and atomic layer deposition. These molecules and this surface are one of many combinations that were calculated for comparison, and need not be a working process.", "equation": "W(CO)₅* → W(CO)₄* + CO*", "notation": "A star marks what is bound to the surface. CO is carbonyl.", "surface": "bare Cu(111), carrying the product of W(CO)₆ → W(CO)₅* + CO*. Its W atom is bonded to four Cu of the face's own", "molecules": ["W(CO)₆, hexacarbonyltungsten"], "series": [{"series": "on several surfaces: first W(CO)₆ dissociates at its bond to CO; and in this step the fragment gives CO to the face", "what_changes": "the surface", "here": "bare Cu(111)"}, {"series": "on bare Cu(111): first WL₆ dissociates at its bond to L; and in this step the fragment gives L to the face", "what_changes": "the ligand L", "here": "CO"}, {"series": "on bare Cu(111): W(CO)₆ loses one CO after another, the first as it arrives from the gas", "what_changes": "the number of ligands already lost", "here": 1}], "method": {"slab": "The slab was cut from the bulk crystal, with 4 atomic layers. The lowest 2 are held at the bulk's places. The cell has r²SCAN+rVV10's own lattice constants. For this record DFT relaxed all but the 32 held atoms of the slab's 77 (Cu₆₄WC₆O₆), in a periodic cell of 10.07 by 10.07 Å at 120° (0.88 nm²) that is 25 Å high.", "dft": "Plane-wave PAW DFT in our DFT code, with a cutoff of 540 eV (around which the plane waves fade out), a 4×4 mesh of k-points shifted from Γ by 0.5 and 0.5 of a step, Gaussian smearing of 0.2 eV and a dipole correction. Structures were converged on r²SCAN+rVV10's own forces, to 0.03 eV/Å unless a doubt says otherwise, by our optimiser, in which a learned potential only chooses the next point. Each energy is then a single point with a search for lower electronic states, magnetic ones included. The values in rev-vdW-DF2 and RPBE are such single points on r²SCAN+rVV10's structures, and not those methods' own minima or saddles. RPBE has no dispersion term, so can put a state that dispersion binds, as it does a large adsorbed molecule, far too high.", "search": "Paths were searched with the potential PET-MAD (PET-MAD-S 1.6, learned from r²SCAN without spin), with D3(BJ) added. From 12 choices of reacting atoms it relaxed 212 poses with the bonds half made, tried to climb from 30 of them to saddles, and drove the bonds from 20 other starts, and found 48 paths, repeats included. The choices were of these sorts: towards a Cu atom bonded to one C, nine Cu and one W; towards a Cu atom bonded to one C and nine Cu; towards a Cu atom bonded to nine Cu and one W; towards a Cu atom bonded to nine Cu. A second learned potential made 145 further searches for saddles. 10 of the lowest paths were then tried in DFT. The record gives one that runs downhill from the gas if there is one, and otherwise the lowest, preferring those without side reactions. Each saddle has a negative curvature in DFT, and was followed down on both sides. A lower path, or another reaction altogether, may exist.", "zero_point_terms": "They are harmonic, from the vibrations of 3 atoms at and around the reacting bonds, with all the others held. Each is for r²SCAN+rVV10's own states, and needn't suit a method whose value is between others.", "warnings": "The optimiser's points go through the program's interface for dynamics, which can warn of a trajectory's energy whenever the search jumps to an unrelated structure. A real change of electronic state at a given structure shows against its single point, and is then listed as a doubt."}, "known_errors": ["This sort of step hasn't been checked against measurements. Where 17 of our saddles' energies from the gas were set against experiments, mostly for small molecules on silicon and metals, r²SCAN+rVV10 was off by 0.38 eV on average (70% of their mean size), and too low in 16. On the same structures the error was 0.30 eV (55%) in rev-vdW-DF2, 0.28 eV (51%) in RPBE.", "In 97 random steps of this kind, searched with one potential, a second search with twice the tries found a path more than 0.1 eV lower, or one with no barrier, in 16, where barriers averaged 0.9 eV. Three slower ones hadn't ended, and neither search can find a mechanism that wasn't among its routes.", "On our structures, mostly of non-metals, VASP's single points repeated 133 of r²SCAN+rVV10's barriers to 0.008 eV on average (1% of their mean size), and 159 reaction energies to 0.012 eV (1%). A finer k-mesh moved such values by under 0.01 eV on average (under 1%), and by 0.17 eV at most.", "Energies are electronic ones, extrapolated to no smearing, with no zero-point, thermal or entropy terms and no spin–orbit coupling. They hold for this slab and coverage, and the slab's size wasn't varied for this case."], "reacting_bonds": {"site_and_mechanism": "towards a Cu atom bonded to one C, nine Cu and one W", "bonds_to_break": ["W65–C74"]}, "outcome": "One saddle was found on the path.", "values": [{"quantity": "barrier", "definition": "The energy of the saddle less that of the surface before the step.", "eV": {"r²SCAN+rVV10": 0.7, "rev-vdW-DF2": 0.78, "RPBE": 0.81}, "agreement": "The slab's 2 methods with dispersion span 0.08 eV, or 11% of r²SCAN+rVV10's value.", "zero_point_term_to_add_eV": {"r²SCAN+rVV10": -0.03}}, {"quantity": "reverse barrier", "definition": "The energy of the saddle less that of the path's end.", "eV": {"r²SCAN+rVV10": 0.21, "rev-vdW-DF2": 0.24, "RPBE": 0.24}, "agreement": "The slab's 2 methods with dispersion span 0.03 eV, or 14% of r²SCAN+rVV10's value.", "zero_point_term_to_add_eV": {"r²SCAN+rVV10": 0.01}}, {"quantity": "reaction energy", "definition": "The energy of the path's end less that of the surface before the step. It's negative where the step releases energy. The product is the minimum in which this path ends, and may not be the lowest.", "eV": {"r²SCAN+rVV10": 0.5, "rev-vdW-DF2": 0.54, "RPBE": 0.57}, "agreement": "The slab's 2 methods with dispersion agree on the sign, and span 0.04 eV, or 8% of r²SCAN+rVV10's value. RPBE, without dispersion, has the same sign as r²SCAN+rVV10.", "zero_point_term_to_add_eV": {"r²SCAN+rVV10": -0.04}}], "rate_constants": {"about": "log₁₀ of rates in s⁻¹ over one saddle at one site, by harmonic transition-state theory. Each takes its method's energies, and r²SCAN+rVV10's quantum vibrations of the atoms that the zero-point terms cover, with those under 50 cm⁻¹ raised to that. The spread is that of the methods with dispersion. It isn't the whole error, since tunnelling, other paths, anharmonic motion and the other atoms' entropy are left out. None is given where a barrier is too low for the theory, or from a molecule that the method binds by under 3kT. They haven't been checked against measurements, and aren't rates of growth or etching.", "tables": [{"of": "From the surface before the step over the saddle.", "rates": [{"celsius": 100, "log10_per_second": {"r²SCAN+rVV10": 3.5, "rev-vdW-DF2": 2.5, "RPBE": 2.1}, "spread_in_decades": 1.0}, {"celsius": 200, "log10_per_second": {"r²SCAN+rVV10": 5.5, "rev-vdW-DF2": 4.7, "RPBE": 4.4}, "spread_in_decades": 0.8}, {"celsius": 300, "log10_per_second": {"r²SCAN+rVV10": 6.8, "rev-vdW-DF2": 6.1, "RPBE": 5.9}, "spread_in_decades": 0.7}, {"celsius": 400, "log10_per_second": {"r²SCAN+rVV10": 7.7, "rev-vdW-DF2": 7.1, "RPBE": 6.9}, "spread_in_decades": 0.6}]}, {"of": "Backwards from the path's end over the saddle.", "rates": [{"celsius": 100, "log10_per_second": {"r²SCAN+rVV10": 9.7, "rev-vdW-DF2": 9.2, "RPBE": 9.3}, "spread_in_decades": 0.5}, {"celsius": 200, "log10_per_second": {"r²SCAN+rVV10": 10.3, "rev-vdW-DF2": 9.9, "RPBE": 10.0}, "spread_in_decades": 0.4}, {"celsius": 300, "log10_per_second": {"r²SCAN+rVV10": 10.7, "rev-vdW-DF2": 10.4, "RPBE": 10.4}, "spread_in_decades": 0.3}, {"celsius": 400, "log10_per_second": {"r²SCAN+rVV10": 11.0, "rev-vdW-DF2": 10.7, "RPBE": 10.8}, "spread_in_decades": 0.3}]}]}, "notes": ["A separate search over sites and conformers found no product of this equation alone that lies more than 0.05 eV below this path's."], "states": {"about": "All of these are r²SCAN+rVV10's, unless a key names another method. An atom's number is its place in the cell, and a bonded neighbour is any atom within about 1.3 times the sum of the covalent radii, which at a saddle can be a mere contact. Energies count from the surface before the step, with any arriving gas far away. An imaginary wavenumber is from DFT's curvature along a direction that the optimiser's model gave, so its size is a lower limit. Stiff vibrations are the harmonic ones above 1300 cm⁻¹, of the atoms around the reacting bonds alone. A d band's centre is taken from 10 eV below the Fermi level to 5 eV above. The dipole is the whole cell's, and is positive where its positive end is on top.", "in_order": [{"state": "the surface before the step", "is": "a minimum", "energy_eV": 0.0, "lengths_Å": {"W65–C74": 2.06}, "stiff_vibrations_per_cm": [1975], "bonded_neighbours_Å": {"W65": "C76 1.99, C72 2.05, C70 2.05, C74 2.06, C68 2.06, Cu64 2.67, Cu49 2.68, Cu61 3.01, Cu52 3.04", "C74": "O75 1.15, W65 2.06"}, "bader_charges_e": {"W65": 1.48, "C74": 0.81}, "work_function_eV": 5.26, "d_band_centres_from_the_fermi_level_eV": {"W65": -1.69}, "dipole_e_Å": -0.15}, {"state": "the path's start", "is": "a minimum", "energy_eV": 0.0, "lengths_Å": {"W65–C74": 2.06}}, {"state": "the saddle", "is": "a saddle", "energy_eV": 0.7, "lengths_Å": {"W65–C74": 3.19}, "imaginary_wavenumber_per_cm": 34, "stiff_vibrations_per_cm": [2022], "bonded_neighbours_Å": {"W65": "C68 1.96, C76 1.99, C72 2.04, C70 2.04, Cu64 2.58, Cu49 2.59, Cu61 2.78", "C74": "O75 1.14, Cu52 1.85"}, "bader_charges_e": {"W65": 1.35, "C74": 0.92}, "work_function_eV": 5.69, "dipole_e_Å": -0.36, "other_bonds_since_the_reactants": "Cu52–C74 formed"}, {"state": "the path's end", "is": "a minimum", "energy_eV": 0.5, "lengths_Å": {"W65–C74": 4.37}, "stiff_vibrations_per_cm": [1879], "bonded_neighbours_Å": {"W65": "C68 1.96, C76 1.99, C72 2.04, C70 2.05, Cu49 2.52, Cu61 2.63, Cu64 2.78, Cu50 2.92", "C74": "O75 1.16, Cu51 2.01, Cu63 2.04, Cu52 2.05"}, "bader_charges_e": {"W65": 1.35, "C74": 0.75}, "work_function_eV": 5.77, "dipole_e_Å": -0.4, "other_bonds_since_the_reactants": "Cu50–W65, Cu51–C74, Cu52–C74 and Cu63–C74 formed, and Cu52–W65 parted"}]}, "structures": {"about": "Positions in Å of the reacting groups and the atoms that hold them, with the vacuum along +z. The slab is periodic in its plane, so two bonded atoms may be printed a cell apart. The minima and saddles are r²SCAN+rVV10's.", "the path's start": "Cu51 12.55 1.46 12.12; Cu52 11.26 3.68 12.29; Cu63 10.07 1.43 12.11; W65 9.39 4.73 14.45; C74 11.17 3.74 14.75; O75 12.09 3.20 15.19", "the saddle": "Cu51 12.56 1.44 12.13; Cu52 11.29 3.66 12.34; Cu63 10.05 1.42 12.10; W65 9.08 4.89 14.30; C74 11.74 3.14 14.06; O75 12.09 2.78 15.09", "the path's end": "Cu51 12.58 1.44 12.16; Cu52 11.32 3.66 12.26; Cu63 10.07 1.46 12.19; W65 8.95 5.71 14.23; C74 11.38 2.13 13.61; O75 11.40 2.10 14.77"}, "run_times": ["search for the lowest product with the learned potential PET-MAD and D3(BJ), 2 runs (77 atoms): 374 to 377 s each on 16 vCPUs (AMD EPYC).", "first guesses at the step's saddles with the learned potential PET-MAD and D3(BJ), 2 runs (77 atoms): 238 to 472 s each on 16 vCPUs (AMD EPYC).", "relaxations with a learned potential, and not DFT, 2 runs (77 atoms): 27 to 41 s each on one shared H100.", "checks of the proposed structures with the learned potential PET-MAD and D3(BJ), 3 runs (77 atoms): 14 to 380 s each on 8 vCPUs (Intel Xeon).", "r²SCAN+rVV10 relaxation in our DFT code, with the learned potential PET-MAD choosing the steps, 10 runs (64 to 77 atoms): 107 to 1,277 s each on 16 vCPUs (AMD EPYC, Intel Xeon).", "r²SCAN+rVV10 single point in our DFT code, with a search for lower electronic states, 13 runs (64 to 77 atoms): 825 to 3,194 s each on 16 vCPUs (AMD EPYC, AMD EPYC 9755, Intel Xeon, Intel Xeon 6975P-C, Intel Xeon Platinum 8488C).", "r²SCAN+rVV10 relaxation of a molecule in our DFT code, with the learned potential PET-MAD choosing the steps, 2 runs (13 atoms): 105 to 215 s each on 8 vCPUs (AMD EPYC).", "r²SCAN+rVV10 single point of a molecule in our DFT code, with a search for lower electronic states (13 atoms): 50 s on 8 vCPUs (AMD EPYC).", "search for the step's paths with the learned potential PET-MAD and D3(BJ) (77 atoms): 2,245 s on 16 vCPUs (AMD EPYC).", "searches for saddles and their ends with a learned potential, and not DFT, 3 runs (77 atoms): 16 to 303 s each on one shared H100.", "turning groups about their bonds, with no energies: 2 s on 4 vCPUs (Intel Xeon).", "r²SCAN+rVV10 search for saddles and their ends in our DFT code, with the learned potential PET-MAD choosing the steps (77 atoms): 32,384 s on 16 vCPUs (Intel Xeon).", "a run of our DFT code that needed more memory (77 atoms): 688 s on 16 vCPUs (AMD EPYC).", "rev-vdW-DF2 single point in our DFT code, with a search for lower electronic states (77 atoms): 358 s on 32 vCPUs (AMD EPYC).", "RPBE single point in our DFT code, with a search for lower electronic states (77 atoms): 998 s on 16 vCPUs (Intel Xeon).", "rev-vdW-DF2 single points on 2 structures in our DFT code, with a search for lower electronic states (77 atoms): 1,284 s on 16 vCPUs (Intel Xeon).", "RPBE single points on 2 structures in our DFT code, with a search for lower electronic states (77 atoms): 2,054 s on 16 vCPUs (Intel Xeon Platinum 8375C).", "r²SCAN+rVV10 force constants by finite differences in our DFT code, 3 runs (77 atoms): 1,561 to 2,004 s each on 16 vCPUs (Intel Xeon, Intel Xeon 6975P-C)."]}